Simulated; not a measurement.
{"formula": "InGaO2", "space_group": "R-3m", "property": "surface energy and work function", "of": {"face": "(0 0 0 1)", "termination": "half a plane of In, with O at 2.26 Å beneath it as cut"}, "method": {"name": "r²SCAN on a slab", "program": "dft", "known_error": "In our r²SCAN tests, work functions were 0.2 eV too low on average and up to 0.7 (37 faces of 16 crystals), and five elements' mean surface energies within 21% of measurement; compounds' are untested."}, "notes": ["The surface stress is rough: in our test on one face of a metal, it went from 0.8 to 1.9 N/m with the mesh and the thickness.", "The cut leaves half of one plane on each side, and a face that ends in a whole plane can have very different values.", "The cut breaks 25.9 In–In (2.99 Å) and 12.9 In–O (2.26 Å) bonds per nm², for the two new faces together.", "The slab is bare and stoichiometric. A learned potential (PET-OMat) chose its cut and starting positions, from which r²SCAN relaxed it. A reconstruction may have been missed, and no other thickness was tried."], "caution": "Some of these results are doubtful; see the notes after them.", "values": {"surface_energy_J_per_m2": 0.52, "work_function_eV": 3.94, "tensile_surface_stress_averaged_over_directions_N_per_m": 1.1, "outer_atoms_move_out_from_slab_middle_A": {"In": -0.45}}, "structure": {"cell": {"a": 2.988, "c": 19.594}, "sites": [["In", "3a", 0, 0, 0], ["Ga", "3b", 0, 0, 0.5], ["O", "6c", 0, 0, 0.1151]], "relaxed_in": "r²SCAN", "starting_structure": "a calculated one from the Alexandria database", "slab": {"atoms": 16, "thickness_A": 13.1, "surface_cell": {"a": 2.99, "b": 5.18, "gamma": 90.0}}}, "ground_state": {"method": "r²SCAN", "program": "dft", "energy_above_hull_meV_per_atom": 49, "magnetic_order": "none"}, "notes_on_the_results": {"notes": ["Relaxing moves In atoms by up to 1.4 Å, so the values are of a face that has rearranged, and may no longer end as it was cut.", "The remaining notes are on the crystal's structure and ground state.", "The ground state's bands, in r²SCAN, touch or overlap only slightly, and that functional can close a real gap."]}, "run_times": {"this_property": ["The learned potential PET-OMat, first guess at the structure, which DFT may not use (4 atoms): 9 s on 4 vCPUs (AMD EPYC).", "The learned potential PET-OMat, screening and relaxations of candidate slabs, 3 runs (at most 128 atoms): from 31 s (1 face) to 3.0 min (12 faces) on 16 vCPUs (AMD EPYC), summing to 4.9 min.", "r²SCAN relaxation in a fixed cell, 4 runs (cell with vacuum): from 17 s (24 atoms, 78 k-points, 4 steps) to 4.3 min (48 atoms, 42 k-points, 6 steps) on 16 vCPUs, summing to 8.7 min.", "r²SCAN single point, 5 runs: from 28 s (16 atoms, 209 k-points, cell with vacuum) to 2.0 min (48 atoms, 80 k-points, cell with vacuum) on 16 vCPUs (Intel Xeon), summing to 5.9 min.", "r²SCAN single point with band energies, 2 runs (cell with vacuum): 36 s (16 atoms, 209 k-points, bands at 43 k-points) and 3.1 min (48 atoms, 80 k-points, bands at 29 k-points) on 16 vCPUs (Intel Xeon).", "r²SCAN single point, 2 runs: 22 s (4 atoms, 3,952 k-points) and 60 s (8 atoms, 2,080 k-points) on 4 vCPUs.", "Together these used 6.3 vCPU-hours.", "These runs were for 4 cuts of its faces together."]}}